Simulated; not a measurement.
{"fragment": "SiH2I2", "formula": "SiH2I2", "covered_by": "Si*, 18 in the cell, or 16.1 a nm²", "face": "CoSi₂(111)", "about": "Part of a network of reactions for the thermal atomic layer deposition of CoSi2 on itself. The slab was cut from the crystal at rev-vdW-DF2's lattice (a = 5.349 Å), and is 10.7 Å thick, with its lowest 50% of atoms held and Si outermost. In rev-vdW-DF2 it had the lowest surface energy of 18 endings of 9 low-index faces that aren't polar, each in its smallest cell, at chemical potentials midway between those of the film's equilibria with its two neighbouring solids. In rev-vdW-DF2's tests of this slab with Cl, CO and an adatom, a finer k-mesh than the energies' moved an energy of adsorption by up to 0.02 eV (1.6%), a wider cell (where the site was the same) by 0.01 eV (1.2%), and more held layers by 0.09 eV (7.5%), where the percentages are of those energies' mean size.", "method": "Plane-wave PAW DFT in our DFT code. rev-vdW-DF2 made the structures and vibrations, from starts that learned potentials proposed, and r²SCAN+rVV10, optB88-vdW and RPBE are single points on those structures. optB88-vdW is close kin to rev-vdW-DF2, so their agreement shows little. RPBE has no dispersion, so it binds large fragments too weakly, to the slab and to each other. A star marks what is adsorbed. Energies are electronic, with no zero-point energy unless they say so. PET-MAD ran with D3 dispersion. The slab is Co36Si72, with its lowest 54 atoms held, in a cell of 1.12 nm² by 32.5 Å, with a dipole correction. Its k-mesh is 2×2 shifted for structures and 3×3 shifted for energies, which are extrapolated from a Gaussian smearing of 0.2 eV. Each energy had a search for lower electronic states. rev-vdW-DF2's also tested for a magnet, and the other methods have spin only where it found one. In a bond or a structure the slab's atoms are marked (s) and the layer's (l), and z is from the slab's highest atom under the layer alone. Atoms count as bonded within 1.22 times the sum of their covalent radii plus 0.1 Å, and hollows of different stacking aren't told apart. Wavenumbers are with the slab held still, so by the reduced mass the stretch of a bond to one of its atoms is too low, by up to about half where that atom is much the lighter. The layer is held still too, so the stretch of a heavy atom's bond to one of its light atoms can be several times too low. The layer serves as the surface. Its atoms stay near their places in the lowest arrangement found in which all touch the slab, and none of the slab's moves by over about 1.8 Å. Each energy is taken against that layer alone. Whatever the equation names is added to the whole layer. Whether such a layer would form, or last at a process's temperature, isn't tested here.", "the_layer_alone_in_rev-vdW-DF2": {"copies_by_their_bonds": {"Si to 1 Si": 9, "Si to 1 Co and 3 Si": 9}, "contacts_of_bonding_length_between_copies": {"Si–Si": 27}}, "known_errors": ["Against 9 binding energies of H, O and small molecules on Ru, Rh and Ir, derived from measurements, the mean absolute error was 0.33 eV (29% of the mean size) in rev-vdW-DF2, 0.49 (43%) in r²SCAN+rVV10, 0.33 (29%) in optB88-vdW and 0.29 (25%) in RPBE. In rev-vdW-DF2, all of them were too strong. RPBE's error is mostly that of NH₃ and two alkanes, which it binds too weakly or not at all. In rev-vdW-DF2, 7 differences between them of over 0.2 eV (0.61 on average) were 25% off, and 100% had the right sign. So rev-vdW-DF2 missed our pass mark (0.2 eV and 25%, with differences under 50% off and 85% right in sign). Trends between faces are barely tested. No measured case had a halogen, a precursor or a large ligand, or was on Mo or a compound.", "That check is of clean faces. Among spectators only two values were checked, water's binding among O on Ru and CO's barrier to burning among O on Rh (with 0.44 of a layer, against the measured 0.5), and the mean absolute error was 0.18 eV (20% of the mean size) in rev-vdW-DF2, 0.33 (37%) in r²SCAN+rVV10, 0.18 (21%) in optB88-vdW and 0.27 (30%) in RPBE. These are too few for a pass.", "A lower arrangement may exist. A fragment that is no step's reactant has seldom had such a start.", "Of 161 random states and tops on covered faces, a search twice as long from another seed found one lower by over 0.1 eV for 29 (18%), by 1.12 eV at most, and only a higher one for 25. It found one for 1 of the 2 that had none.", "In 14 random cases with no spin in the narrower cells, VASP's r²SCAN+rVV10 gave the saddles' heights over their two ends within 0.008 eV of this program's on average (1.0% of their mean size), and 0.04 eV at worst."], "search": "The learned potential PET-MAD relaxed 112 starts, and then 64 changes to the lowest. The starts brought the free molecule down onto the layer, so a lower form may lie behind a barrier. Another learned potential relaxed the lowest again, with more starts. DFT relaxed 5 of the proposed structures.", "reaction": "SiH2I2(g) → SiH2I2*", "its_energy_eV": {"covered": {"rev-vdW-DF2": -0.52, "r²SCAN+rVV10": -0.52, "optB88-vdW": -0.62, "RPBE": 0.24, "range": "0.86 eV, 181% of their mean size (0.10 eV without RPBE)", "signs": "differ, but only by RPBE's"}, "clean": {"rev-vdW-DF2": -0.53, "r²SCAN+rVV10": -0.53, "optB88-vdW": -0.63, "RPBE": 0.24}}, "rise_from_the_clean_face_eV": {"rev-vdW-DF2": 0.01, "r²SCAN+rVV10": 0.01, "optB88-vdW": 0.01, "RPBE": 0.01, "range": "0.00 eV, of values near zero (0.00 eV without RPBE)", "signs": "too near zero to tell"}, "in_rev-vdW-DF2": {"bonded": "no bond to the slab", "bonded_on_the_clean_face": "no bond to the slab", "bonds_to_the_slab_Å": "none, and the nearest contact is 3.29 Å", "own_bonds_Å": {"I1–Si2": 2.46, "Si2–H3": 1.49, "Si2–H4": 1.49, "Si2–I5": 2.46}, "bader_charge_e": 0.0, "bader_charges_e": {"I1": -0.5, "Si2": 2.25, "H3": -0.63, "H4": -0.62, "I5": -0.5}, "work_function_eV": {"the_layer_alone": 5.13, "with_it": 4.84}, "wavenumbers_cm-1": "13 13 20 28 28 59 81 307 365 467 625 736 878 2145 2186", "structure_Å": "I1 0.00 0.00 5.90; Si2 -0.14 -2.43 6.27; H3 -1.10 -2.99 5.29; H4 -0.55 -2.67 7.68; I5 2.04 -3.52 5.90"}, "run_times": ["a search for a fragment's layers with the learned potential PET-MAD (134 atoms): 4,875 s on 16 vCPUs (AMD EPYC).", "anneals by molecular dynamics, and relaxations with a learned potential, and not DFT (126 atoms): 145 s on one shared H100.", "relaxations with a learned potential, and not DFT, 2 runs (126 to 131 atoms): 2 to 18 s each on one shared H100.", "rev-vdW-DF2 relaxation of a slab in our DFT code, 7 runs (126 to 131 atoms): 55 to 411 s each on 16 vCPUs (AMD EPYC, Intel Xeon).", "rev-vdW-DF2 single point on a slab in our DFT code, with a search for lower electronic states, 4 runs (126 to 131 atoms): 41 to 738 s each on 16 vCPUs (AMD EPYC, Intel Xeon).", "a search for a fragment's poses with the learned potential PET-MAD (131 atoms): 696 s on 16 vCPUs (AMD EPYC).", "r²SCAN+rVV10 single point on a slab in our DFT code, with a search for lower electronic states, 2 runs (126 to 131 atoms): 258 to 473 s each on 16 vCPUs (AMD EPYC, Intel Xeon).", "optB88-vdW single point on a slab in our DFT code, with a search for lower electronic states, 2 runs (126 to 131 atoms): 73 to 83 s each on 16 vCPUs (AMD EPYC).", "RPBE single point on a slab in our DFT code, with a search for lower electronic states, 2 runs (126 to 131 atoms): 68 to 71 s each on 16 vCPUs (AMD EPYC).", "rev-vdW-DF2 force constants of an adsorbate by finite differences in our DFT code (131 atoms): 613 s on 16 vCPUs (AMD EPYC)."]}